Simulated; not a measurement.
{"formula": "Ni2FeTi3(PO4)6", "space_group": "R3", "property": "Bader charges", "method": {"name": "r²SCAN+U (U = 2.4 eV on Ni, 2.5 eV on Fe and 1.4 eV on Ti), with Bader's analysis of the density", "program": "our DFT code", "known_error": "In our tests on over 100 crystals, our DFT code's and VASP's mean charges of an element differed by 0.01 e in the median, and by about 0.3 e at most, in perchlorates, where our DFT code's match a calculation with all the electrons."}, "notes": ["Sites are numbered by element in the order of the structure's list, and are given only where an element's atoms differ by 0.05 e or more.", "A Bader charge is not an oxidation state: in a salt it's usually smaller, and in an alloy it also counts how the atoms share the space.", "Our own script averages the atoms' charges, and gives any maximum of the density on a bond between two like atoms of a non-metal or metalloid to those atoms.", "The remaining notes are on the crystal's structure and ground state.", "In our tests on oxides, the gap in r²SCAN with a U missed measured ones by 0.5 eV on average, and was about as often too wide as too narrow.", "r²SCAN+U can choose the wrong magnetic order, or give one to a crystal that really has none."], "caution": "The crystal's structure or ground state is in some doubt; see the notes after the results.", "values": {"mean_charges_e": {"Ni": 1.47, "Fe": 1.61, "Ti": 2.48, "P": 3.9, "O": -1.47}, "charges_of_unlike_sites_e": {"O1": -1.44, "O2": -1.43, "O3": -1.48, "O4": -1.48, "O5": -1.53, "O6": -1.44, "O7": -1.52, "O8": -1.48}, "mean_basin_volumes_Å3": {"Ni": 10.3, "Fe": 9.1, "Ti": 6.8, "P": 2.8, "O": 15.0}}, "structure": {"cell": {"a": 8.585, "c": 20.323}, "sites": [["Ni", "3a", 0, 0, 0.0002], ["Ni", "3a", 0, 0, 0.4978], ["Fe", "3a", 0, 0, 0.1402], ["Ti", "3a", 0, 0, 0.3507], ["Ti", "3a", 0, 0, 0.642], ["Ti", "3a", 0, 0, 0.8547], ["P", "9b", 0.0352, 0.3672, 0.9115], ["P", "9b", 0.0406, 0.6712, 0.4137], ["O", "9b", 0.0008, 0.8093, 0.8089], ["O", "9b", 0.0058, 0.1925, 0.3054], ["O", "9b", 0.0172, 0.1798, 0.9233], ["O", "9b", 0.0184, 0.8384, 0.4222], ["O", "9b", 0.1244, 0.4539, 0.8486], ["O", "9b", 0.1636, 0.6978, 0.3549], ["O", "9b", 0.1629, 0.6912, 0.7342], ["O", "9b", 0.1631, 0.4925, 0.2418]], "relaxed_in": "r²SCAN+U (U = 2.4 eV on Ni, 2.5 eV on Fe and 1.4 eV on Ti)", "starting_structure": "a calculated one from the Materials Project"}, "ground_state": {"method": "r²SCAN+U", "program": "our DFT code", "energy_above_hull_meV_per_atom": 29, "magnetic_order": "ferrimagnetic", "kind_of_order_is_decided_in_this_method": false}, "notes_on_the_results": {"notes": ["The remaining notes are on the crystal's structure and ground state.", "The magnetic order is undecided, since the lowest states are too close to rank with confidence."]}, "run_times": {"this_property": ["Our DFT code, r²SCAN+U single point with Bader charges (36 atoms, 98 k-points, spin-polarised): 86 s on 16 vCPUs (AMD EPYC)."]}}